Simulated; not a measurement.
{"film": "amorphous Ga–Zn oxide (Ga:Zn = 1:5)", "defect": "an oxygen vacancy", "method": "Plane-wave PAW DFT in VASP 6.6.1, with the potentials In_d, Ga_d_GW, Zn, O and H, at 450 eV, in a periodic amorphous cell of about 72 metal atoms, made self-consistent at the one k-point (¼, ¼, ¼). Each run begins with a rough one in PBEsol, which in a charged cell gives a BRMIX warning, as it starts from neutral atoms. Every run is a single point at a structure that r²SCAN relaxed in our DFT code, in a cell that a learned potential had quenched. A defect's structure is a minimum from a search about one site. It needn't be the lowest there, nor its charge the stable one. The cell has one defect for about 100 O, and a uniform background cancels any charge. Its O are matched to the perfect film's by the least movement, which also names any vacant site, and a distance from the defect is from the nearest of that site and its H. r²SCAN and LAK are meta-GGAs, and HSE06 is a screened hybrid. A hyperfine coupling, as ESR or ENDOR sees it, is between the cell's one unpaired electron and a nucleus, with the atoms at rest, scalar relativity and no spin–orbit coupling. It has an isotropic (Fermi contact) part and a dipolar one, and its principal values include both. The core's polarisation is included for O, and left out for the metals. The nuclear g-factors are 5.586 for ¹H, −0.758 for ¹⁷O, 1.231 for ¹¹⁵In, 1.344 for ⁶⁹Ga and 0.350 for ⁶⁷Zn, from PySCF's table. An atom's spin is that within its own sphere, so the atoms' spins add up to less than one, and H's small sphere holds only about 37% of a neutral H atom's. The spread is the share of the atoms over which the spin lies, by the participation ratio of their spins' sizes. The pattern's standard deviation is that in field of all the ESR lines together, resolved splittings included, from the couplings of all the cell's In, Ga and H, taken as those isotopes, over all directions, at a g of 2 and in a much greater field. It isn't one line's width, and where one nucleus gives most of it, ESR may see separate lines. In, Ga and Zn count as bonded to O within 2.65, 2.35 and 2.5 Å, and to H within 2.45, 2.2 and 2.25, and H to O within 1.3.", "film's_making": "The film is modelled by 7 cubic, periodic and stoichiometric cells of 150 atoms, with no surface and no hydrogen of their own. A learned potential cooled each from a melt, at 30 K/ps from 1,900 to 700 K, at no pressure. Most compositions were cooled more slowly, but those like this one then tend to crystallise. 1 more of this film's cells was dropped for beginning to crystallise. r²SCAN relaxed the cells to zero pressure, though a cube keeps a shear stress of about 1 GPa, and aged them: it put a vacancy (neutral, and +2) or a proton at each O, or a hydride beside each metal atom, relaxed, undid that and relaxed again, and kept any form that was over 0.04 eV lower with no O–O or metal–metal bond. A wider search can still find lower ones. A sputtered or ALD film isn't made so, and its structure may differ.", "known_errors": "Such a form is almost never the stable one, and many sites have none. Of about 2,100, 99% lay over the mean of the two neighbouring charges in HSE06, and a neutral H atom by 1.7 to 3.2 eV. In eight small radicals in r²SCAN, each element's largest principal values were on average within 3% of those of PySCF with all electrons. In another, whose spin lies in a p orbital of O, r²SCAN's isotropic part there was 50% too large, and HSE06's 4%. At a Zn with spin in its d shell, the core's term that is left out can exceed the isotropic coupling. In six defects' cells in r²SCAN, four k-points moved the largest isotropic coupling by at most 3%, though in three the gap closed, so a larger cell, which wasn't tried, might not hold the electron so. LAK's and HSE06's values are at r²SCAN's structure, and would differ at their own. No second code has repeated a film.", "lab_check": "Against the largest principal values at ten nuclei, of interstitial Zn in ZnSe, H in CaF₂, muonium in MgO and the radicals ZnH, GaO and InO, HSE06's median miss was 5%, with eight within 30%, which passes our bars of 15% and three quarters. r²SCAN's was 5%, and LAK's 6%. But the only Ga and In among them, in GaO and InO, were 46 and 68% too small in HSE06, 30 and 44% in r²SCAN, and 10 and 12% in LAK. We found no measured coupling of a vacancy, or in a film.", "series": "Hyperfine couplings: oxygen vacancies in amorphous Ga–Zn oxide (Ga:Zn = 1:5)", "cell": {"name": "cell 7, site 131", "atoms_with_no_defect": "Ga12 Zn60 O78", "side_Å": 12.29, "film's_density_g/cm³": 5.27}, "charge": "+1", "metals_about_the_vacant_site_in_the_perfect_film": "GaZn3", "atoms_within_4_Å_of_the_defect_or_described_below,_by_their_numbers_in_this_cell,_xyz_in_Å": "the vacant site: 0.00 0.00 0.00; Ga 6: 0.93 1.43 0.09; Zn 17: -1.84 0.86 -0.06; O 77: 0.97 1.29 1.92; Zn 51: -0.12 -2.45 -0.88; O 142: -0.68 -2.42 0.98; O 138: -0.44 -1.28 -2.45; Zn 63: 0.27 -1.60 2.30; O 111: 2.59 0.96 -0.67; O 102: -1.99 1.10 1.84; Ga 4: -0.57 1.01 2.96; O 126: -3.23 -0.44 -0.38; O 97: 2.14 -1.60 1.95; Zn 67: -2.70 -2.15 0.46; O 132: 1.38 3.24 -0.33; O 115: -2.32 2.39 -1.26; O 129: 1.37 1.11 -3.23; Ga 10: 0.01 0.02 -3.69; Ga 2: 2.78 -2.51 0.48; O 125: 1.64 -3.35 -0.76; O 148: -0.07 -0.60 3.83; O 82: -2.13 -3.08 -1.22; Ga 8: 4.38 0.47 -0.19", "electrons": "one more than O²⁻, OH⁻, H⁻ and H₂ need", "energy_over_the_mean_of_the_two_neighbouring_charges'_forms_in_HSE06_in_dft,_which_is_positive_if_this_form_is_never_the_stable_one_eV": 0.7, "spin's_spread": {"r²SCAN": 0.042, "LAK": 0.043, "HSE06": 0.035}, "atom_with_the_most_spin_in_its_sphere": {"r²SCAN": "Ga 6", "LAK": "Ga 6", "HSE06": "Ga 6"}, "nuclei,_which_are_any_H_and_the_atoms_with_the_most_spin_or_contact_density": [{"nucleus": "⁶⁹Ga of atom 6", "neighbours": "O at 1.84, 1.89 and 1.91 Å; nearest metal Ga at 2.76 Å", "from_the_defect_Å": 1.7, "in_the_perfect_film": "O at 1.82, 1.83, 1.87 and 1.92 Å; nearest metal Ga at 2.78 Å", "moved_from_there_Å": 0.4, "spin_in_s,_p_and_d": {"r²SCAN": "0.104 0.116 0.006", "LAK": "0.106 0.112 0.004", "HSE06": "0.111 0.122 0.008"}, "isotropic_coupling_MHz": {"r²SCAN": 1988, "LAK": 2054, "HSE06": 2091}, "principal_values_MHz": {"r²SCAN": [1914, 1916, 2135], "LAK": [1976, 1978, 2208], "HSE06": [2013, 2014, 2247]}}, {"nucleus": "¹⁷O of atom 77", "neighbours_(and_how_many_O_each_metal_has)": "Ga at 1.84 Å (3 O), Ga at 1.88 Å (4 O), Zn at 2.05 Å (4 O)", "from_the_defect_Å": 2.51, "in_the_perfect_film": "Ga at 1.83 Å (4 O), Ga at 1.88 Å (4 O), Zn at 2.07 Å (5 O)", "moved_from_there_Å": 0.34, "spin_in_s,_p_and_d": {"r²SCAN": "0.004 0.086 0.000", "LAK": "0.005 0.087 0.000", "HSE06": "0.005 0.084 0.000"}, "isotropic_coupling_MHz": {"r²SCAN": -35.8, "LAK": -40.3, "HSE06": -36.0}, "principal_values_MHz": {"r²SCAN": [-18.4, -18.8, -70.4], "LAK": [-23.8, -24.3, -72.9], "HSE06": [-18.6, -19.3, -70.0]}}, {"nucleus": "⁶⁷Zn of atom 17", "neighbours": "O at 1.93, 1.93 and 2.00 Å; nearest metal Ga at 2.83 Å", "from_the_defect_Å": 2.03, "in_the_perfect_film": "O at 1.92, 1.96, 1.96 and 2.06 Å; nearest metal Ga at 3.03 Å", "moved_from_there_Å": 0.12, "spin_in_s,_p_and_d": {"r²SCAN": "0.023 0.037 0.016", "LAK": "0.022 0.037 0.016", "HSE06": "0.026 0.039 0.013"}, "isotropic_coupling_MHz": {"r²SCAN": 101, "LAK": 93, "HSE06": 108}, "principal_values_MHz": {"r²SCAN": [91, 94, 117], "LAK": [83, 87, 111], "HSE06": [98, 101, 124]}}, {"nucleus": "¹⁷O of atom 102", "neighbours_(and_how_many_O_each_metal_has)": "Ga at 1.81 Å (4 O), Zn at 1.93 Å (3 O), Zn at 1.96 Å (4 O)", "from_the_defect_Å": 2.93, "in_the_perfect_film": "Ga at 1.82 Å (4 O), Zn at 1.94 Å (4 O), Zn at 1.96 Å (4 O)", "moved_from_there_Å": 0.2, "spin_in_s,_p_and_d": {"r²SCAN": "0.003 0.040 0.000", "LAK": "0.003 0.041 0.000", "HSE06": "0.003 0.037 0.000"}, "isotropic_coupling_MHz": {"r²SCAN": -22.2, "LAK": -24.2, "HSE06": -21.9}, "principal_values_MHz": {"r²SCAN": [-14.1, -14.1, -38.3], "LAK": [-16.4, -16.8, -39.4], "HSE06": [-14.2, -14.3, -37.1]}}, {"nucleus": "⁶⁹Ga of atom 8", "neighbours": "O at 1.90, 1.91, 1.92, 1.94 and 2.16 Å; nearest metal Zn at 2.75 Å", "from_the_defect_Å": 4.41, "in_the_perfect_film": "O at 1.87, 1.90, 1.91, 1.92 and 2.30 Å; nearest metal Zn at 2.75 Å", "moved_from_there_Å": 0.14, "spin_in_s,_p_and_d": {"r²SCAN": "0.001 0.002 0.001", "LAK": "0.001 0.002 0.001", "HSE06": "0.001 0.002 0.001"}, "isotropic_coupling_MHz": {"r²SCAN": 23.1, "LAK": 21.0, "HSE06": 24.6}, "principal_values_MHz": {"r²SCAN": [21.1, 21.3, 26.8], "LAK": [19.0, 19.1, 25.0], "HSE06": [22.7, 22.9, 28.3]}}, {"nucleus": "⁶⁹Ga of atom 4", "neighbours": "O at 1.81, 1.82, 1.88 and 1.90 Å; nearest metal Zn at 2.83 Å", "from_the_defect_Å": 3.18, "in_the_perfect_film": "O at 1.82, 1.83, 1.88 and 1.89 Å; nearest metal Zn at 2.80 Å", "moved_from_there_Å": 0.1, "spin_in_s,_p_and_d": {"r²SCAN": "-0.001 -0.002 0.001", "LAK": "-0.002 -0.002 0.001", "HSE06": "-0.001 -0.002 0.001"}, "isotropic_coupling_MHz": {"r²SCAN": -24.3, "LAK": -28.1, "HSE06": -20.9}, "principal_values_MHz": {"r²SCAN": [-23.3, -24.5, -25.3], "LAK": [-26.9, -28.5, -28.8], "HSE06": [-20.0, -21.1, -21.7]}}], "ESR_pattern's_standard_deviation_mT": {"whole": {"r²SCAN": 79.5, "LAK": 82.2, "HSE06": 83.7}, "without_the_nucleus_that_adds_most": {"r²SCAN": 1.5, "LAK": 1.5, "HSE06": 1.4}}, "run_times": ["r²SCAN single point with spin, and hyperfine couplings, in VASP (149 atoms): 1,131 s on 16 vCPUs (AMD EPYC).", "LAK single point with spin, and hyperfine couplings, in VASP (149 atoms): 1,502 s on 16 vCPUs (AMD EPYC).", "HSE06 single point with spin, and hyperfine couplings, in VASP (149 atoms): 2,766 s on 32 vCPUs (AMD EPYC)."]}